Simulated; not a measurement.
{"material": "amorphous SiO₂/largely crystalline HfO₂ with an oxide layer of 50% Hg and 50% Sc", "family": "dipole layers between amorphous silica and largely crystalline hafnia", "design": {"dopant": "Sc", "codopant": "Hg", "share": 50}, "added_cations_1e14_per_cm2": {"Hg": 3.63, "Sc": 3.63}, "method": "Learned potentials made this structure. NEP89 quenched the two films, and PET-MAD relaxed them, and then, with every mass set to 25 u, melted the middle of the stack at 5000 K, held it at 3200 K for 4.5 ps, cooled it to 1400 K in 9 ps and then to 100 K, and relaxed it. r²SCAN at 500 eV (PAW, Γ point, dipole correction) then relaxed it for up to 12 steps, towards 0.12 eV/Å. Atoms tagged 0 stayed where the potentials put them, and those tagged 2 moved as one body. The undoped stacks' and crystalline oxides' values were calculated beforehand in the DFT code, with the same PAW files. A threshold shift is the vacuum step of a blank, which is the same stack with a layer of HfO₂, less this stack's.", "check_against_measurements": "This method missed its check: for six elements, differences between mean shifts were 0.32 V off, where 0.25 was allowed and predicting no change gives 0.44. That supports a large change's direction, and not its size. The other quantities are unchecked. No measured shift was compared for Hg. Measured with Sc alone, in other stacks: −0.05 V for a whole film of its oxide, with fixed charge taken out (Adachi et al., ECS Transactions 11(4), 157, 2007).", "limits": "There is no silicon channel, gate metal or fixed charge, and the layer was put at the interface by hand. The potentials have no explicit long-range electrostatics. PET-MAD's energies favour large dipoles more than r²SCAN's do, so it probably exaggerates differences between layers. The slab's free faces can set its gap. The melt's height is fixed by an assumed volume for each oxide, which the added thickness mostly repeats.", "note": "This is one small glass. Its step scatters from glass to glass by 0.6 to 1.2 V, depending on the layer, so only the mean of many is a prediction. A state's shares are as the DFT code divides it among the atoms, and another division would give other shares.", "zero_of_the_shifts": "The blank only adds HfO₂ to HfO₂, which should shift nothing, yet its vacuum step lies 0.26 ± 0.05 V from that of the stack with no layer, for an unknown cause. So the zero of these shifts is unsure by about that much, and those from the blank were mostly more negative than the measured ones.", "r2SCAN": {"vacuum_step_hafnia_less_silica_eV": -0.201, "slab_gap_eV": 2.357, "highest_filled_state_shares": {"Si": 0.0, "O": 0.96, "Hf": 0.04, "Hg": 0.0, "Sc": 0.0}, "lowest_empty_state_shares": {"Si": 0.02, "O": 0.52, "Hf": 0.02, "Hg": 0.4, "Sc": 0.04}, "threshold_shift_V": -1.891, "largest_force_left_eV_per_angstrom": 0.071, "dopants": {"Hg": {"effective_coordination_number": 2.29, "oxygen_bond_angstrom": 2.072, "share_of_its_oxygens_on_Si": 0.3, "share_of_its_oxygens_on_Hf": 0.5}, "Sc": {"effective_coordination_number": 4.74, "oxygen_bond_angstrom": 2.066, "share_of_its_oxygens_on_Si": 0.11, "share_of_its_oxygens_on_Hf": 0.78}}, "Si_O_Si_bridges": 45, "oxygens_on_one_Si": 6, "O_O_bonds": 0}, "structure_from_the_learned_potentials": {"cell_angstrom": [10.5, 10.5, 29.0], "elements": "Si O Si Si Si O O O O Si O O Si O O O O O Si O O Si O O Si Si O Si O Si O O O O Si O O Si O Si O O O Si Si O Si Si Si O Si O O O Si O O O O O O O O Si O O O O O Si O O O Hf Hf Hf Hf Hf Hf O Hf O Hf O O O O O Hf Hf O O O O Hf O O O Hf O O O O O Hf O O O O Hf Hf Hf Hf O O O O O O O O Hf O Hf O O O Hf O O O O Hf O O O O Hf O Hf O O Hf O Hg O O Hg O Sc O O Hg O O O Hg Sc O O Sc Sc", "tags": "111101100011101111100011001001100010010001111001001111000110010000110111121221211111212122211222211112121211212212112211112112211122112222221222111111111111111111", "positions_angstrom": [[7.106, 8.513, 11.846], [8.03, 9.848, 12.051], [7.24, 5.686, 13.229], [2.131, 7.025, 9.447], [8.864, 7.868, 6.398], [10.49, 10.079, 11.376], [1.233, 5.698, 9.745], [5.533, 2.681, 6.736], [7.373, 4.471, 6.096], [2.384, 2.802, 8.951], [3.132, 8.883, 12.858], [9.47, 4.179, 10.286], [4.536, 4.901, 11.802], [10.433, 10.126, 8.626], [4.187, 9.822, 10.452], [8.763, 1.003, 9.914], [9.61, 7.832, 10.187], [3.177, 1.61, 9.69], [8.19, 7.474, 9.458], [9.747, 3.645, 5.447], [7.304, 3.575, 8.54], [9.928, 2.061, 5.827], [5.707, 5.324, 12.837], [0.233, 7.762, 12.66], [4.35, 5.27, 8.855], [6.373, 3.944, 7.246], [1.765, 8.007, 10.735], [0.784, 9.171, 7.614], [3.167, 4.187, 8.736], [8.011, 2.702, 13.145], [0.802, 4.76, 12.128], [6.188, 0.344, 5.717], [8.029, 0.079, 7.562], [1.421, 7.861, 8.3], [0.553, 4.458, 10.559], [2.064, 2.247, 7.488], [4.922, 0.519, 8.069], [5.163, 1.976, 11.973], [10.311, 8.581, 6.477], [8.949, 4.845, 6.228], [3.718, 6.763, 8.935], [6.5, 2.257, 12.821], [7.649, 7.105, 12.516], [8.494, 4.571, 9.077], [4.491, 0.685, 9.608], [1.906, 10.106, 6.931], [2.13, 1.106, 6.354], [9.087, 0.417, 11.403], [5.07, 1.144, 6.569], [5.334, 5.141, 7.587], [4.286, 9.671, 12.098], [5.658, 8.863, 12.435], [5.602, 1.528, 10.474], [7.787, 5.924, 9.59], [7.746, 10.481, 5.956], [3.649, 1.097, 5.771], [9.071, 6.394, 5.723], [5.095, 5.009, 10.278], [4.222, 3.302, 12.052], [9.815, 1.931, 7.456], [0.899, 1.515, 5.356], [4.357, 0.73, 12.645], [9.45, 4.824, 7.785], [9.256, 0.728, 8.395], [8.181, 7.773, 7.883], [7.981, 8.925, 5.517], [3.294, 5.86, 12.075], [9.079, 1.767, 12.336], [8.751, 1.072, 5.239], [0.207, 8.46, 11.22], [7.043, 8.303, 10.234], [1.178, 3.084, 9.968], [0.071, 9.182, 16.127], [7.067, 9.098, 23.332], [2.119, 7.201, 13.018], [8.817, 6.514, 22.233], [5.314, 1.262, 22.23], [4.352, 9.68, 16.838], [5.315, 6.511, 22.234], [2.263, 5.823, 17.478], [6.303, 3.827, 18.4], [5.152, 5.52, 17.714], [7.121, 0.284, 19.364], [3.363, 8.119, 18.032], [1.814, 10.393, 23.701], [8.763, 1.482, 20.079], [0.07, 5.105, 21.753], [1.712, 9.379, 19.855], [0.066, 9.1, 23.332], [1.815, 6.512, 22.237], [0.062, 10.354, 21.748], [2.798, 3.49, 18.351], [0.137, 2.183, 17.624], [3.563, 10.35, 21.746], [0.066, 3.848, 23.334], [7.066, 2.375, 21.942], [1.813, 2.699, 23.758], [5.369, 1.117, 20.183], [3.411, 5.393, 19.113], [3.722, 4.322, 15.062], [4.794, 3.76, 19.679], [8.817, 7.949, 23.76], [8.022, 4.548, 18.792], [5.315, 10.39, 23.703], [6.025, 7.387, 18.178], [0.066, 7.631, 21.942], [10.238, 5.325, 16.603], [3.678, 0.628, 18.073], [8.813, 10.391, 23.707], [3.45, 8.552, 19.963], [8.817, 1.263, 22.232], [3.566, 9.098, 23.331], [1.727, 7.729, 16.674], [1.815, 7.952, 23.761], [6.293, 3.602, 16.352], [5.632, 9.238, 18.944], [7.067, 10.348, 21.747], [3.565, 7.624, 21.945], [4.909, 6.794, 19.933], [2.722, 9.346, 15.896], [7.574, 10.315, 17.162], [3.622, 1.988, 19.47], [0.065, 2.382, 21.939], [10.43, 8.564, 20.018], [8.88, 9.51, 19.247], [7.066, 7.625, 21.943], [8.812, 5.14, 23.704], [9.498, 5.826, 18.544], [9.161, 6.88, 20.182], [1.461, 2.527, 15.354], [5.316, 2.698, 23.756], [3.562, 5.098, 21.751], [10.466, 2.446, 19.516], [5.238, 0.645, 15.635], [7.063, 5.099, 21.748], [3.564, 2.375, 21.943], [5.313, 5.14, 23.706], [3.564, 3.847, 23.334], [8.817, 2.699, 23.76], [1.813, 1.264, 22.229], [0.302, 4.364, 19.076], [5.316, 7.95, 23.757], [7.066, 3.846, 23.332], [1.815, 5.142, 23.713], [0.734, 0.585, 15.761], [0.126, 7.672, 18.159], [2.176, 6.76, 20.12], [8.813, 4.208, 15.704], [8.233, 2.366, 14.736], [6.962, 1.477, 16.229], [5.44, 7.942, 16.405], [6.748, 1.899, 18.19], [1.201, 3.548, 13.648], [7.938, 7.146, 17.684], [7.165, 5.793, 14.829], [1.94, 6.85, 14.906], [4.1, 2.342, 15.259], [5.31, 5.302, 15.653], [1.732, 1.66, 20.141], [8.162, 4.329, 12.888], [8.951, 8.877, 17.283], [1.29, 3.954, 17.11]]}, "structure_after_r2SCAN": {"cell_angstrom": [10.5, 10.5, 29.0], "elements": "Si O Si Si Si O O O O Si O O Si O O O O O Si O O Si O O Si Si O Si O Si O O O O Si O O Si O Si O O O Si Si O Si Si Si O Si O O O Si O O O O O O O O Si O O O O O Si O O O Hf Hf Hf Hf Hf Hf O Hf O Hf O O O O O Hf Hf O O O O Hf O O O Hf O O O O O Hf O O O O Hf Hf Hf Hf O O O O O O O O Hf O Hf O O O Hf O O O O Hf O O O O Hf O Hf O O Hf O Hg O O Hg O Sc O O Hg O O O Hg Sc O O Sc Sc", "tags": "111101100011101111100011001001100010010001111001001111000110010000110111121221211111212122211222211112121211212212112211112112211122112222221222111111111111111111", "positions_angstrom": [[7.246, 8.62, 11.846], [8.119, 9.983, 12.06], [7.488, 5.816, 13.144], [2.143, 7.027, 9.444], [8.864, 7.868, 6.398], [10.58, 10.09, 11.353], [1.245, 5.705, 9.76], [5.533, 2.681, 6.736], [7.373, 4.471, 6.096], [2.384, 2.802, 8.951], [3.248, 9.061, 12.841], [9.488, 4.182, 10.274], [4.693, 5.0, 11.841], [10.433, 10.126, 8.626], [4.355, 9.92, 10.491], [8.815, 1.045, 9.915], [9.693, 7.833, 10.192], [3.211, 1.642, 9.704], [8.254, 7.5, 9.471], [9.747, 3.645, 5.447], [7.304, 3.575, 8.54], [9.928, 2.061, 5.827], [5.977, 5.494, 12.671], [0.38, 7.796, 12.687], [4.35, 5.27, 8.855], [6.373, 3.944, 7.246], [1.847, 8.032, 10.722], [0.784, 9.171, 7.614], [3.167, 4.187, 8.736], [8.28, 2.858, 13.086], [0.879, 4.683, 12.119], [6.188, 0.344, 5.717], [8.029, 0.079, 7.562], [1.421, 7.861, 8.3], [0.573, 4.444, 10.562], [2.064, 2.247, 7.488], [4.922, 0.519, 8.069], [5.384, 2.096, 11.979], [10.311, 8.581, 6.477], [8.949, 4.845, 6.228], [3.718, 6.763, 8.935], [6.779, 2.39, 12.724], [7.896, 7.253, 12.468], [8.497, 4.581, 9.082], [4.565, 0.776, 9.623], [1.906, 10.106, 6.931], [2.13, 1.106, 6.354], [9.219, 0.494, 11.402], [5.07, 1.144, 6.569], [5.334, 5.141, 7.587], [4.472, 9.786, 12.13], [5.793, 8.895, 12.464], [5.668, 1.686, 10.426], [7.824, 5.952, 9.609], [7.746, 10.481, 5.956], [3.649, 1.097, 5.771], [9.071, 6.394, 5.723], [5.103, 5.031, 10.265], [4.428, 3.404, 12.157], [9.815, 1.931, 7.456], [0.899, 1.515, 5.356], [4.646, 0.827, 12.679], [9.45, 4.824, 7.785], [9.256, 0.728, 8.395], [8.181, 7.773, 7.883], [7.981, 8.925, 5.517], [3.436, 5.928, 12.194], [9.318, 1.857, 12.304], [8.751, 1.072, 5.239], [0.293, 8.465, 11.233], [7.152, 8.399, 10.233], [1.166, 3.072, 9.941], [0.659, 9.45, 16.229], [7.637, 9.277, 23.412], [2.308, 7.358, 13.072], [9.387, 6.693, 22.313], [5.884, 1.442, 22.31], [4.915, 9.901, 16.921], [5.884, 6.691, 22.314], [2.793, 6.06, 17.518], [6.846, 4.057, 18.478], [5.674, 5.757, 17.821], [7.686, 0.523, 19.445], [3.889, 8.382, 18.115], [2.383, 10.572, 23.781], [9.335, 1.709, 20.155], [0.64, 5.285, 21.833], [2.281, 9.558, 19.957], [0.636, 9.28, 23.412], [2.384, 6.692, 22.317], [0.632, 10.534, 21.828], [3.272, 3.729, 18.469], [0.711, 2.372, 17.733], [4.133, 10.529, 21.826], [0.636, 4.028, 23.414], [7.636, 2.554, 22.022], [2.383, 2.878, 23.838], [5.926, 1.325, 20.25], [3.949, 5.606, 19.175], [4.25, 4.562, 15.132], [5.323, 3.97, 19.73], [9.386, 8.129, 23.839], [8.488, 4.896, 18.906], [5.884, 10.57, 23.783], [6.596, 7.607, 18.269], [0.636, 7.81, 22.022], [10.672, 5.475, 16.624], [4.259, 0.912, 18.099], [9.383, 10.571, 23.787], [4.027, 8.751, 20.066], [9.386, 1.442, 22.312], [4.136, 9.278, 23.411], [2.267, 7.987, 16.767], [2.385, 8.132, 23.841], [6.838, 3.864, 16.446], [6.184, 9.459, 18.992], [7.637, 10.528, 21.827], [4.134, 7.804, 22.025], [5.464, 7.021, 20.014], [3.303, 9.559, 15.947], [8.108, 10.545, 17.221], [4.168, 2.212, 19.542], [0.635, 2.562, 22.019], [10.985, 8.779, 20.114], [9.441, 9.739, 19.328], [7.636, 7.804, 22.023], [9.382, 5.32, 23.784], [10.016, 6.08, 18.584], [9.726, 7.1, 20.251], [1.979, 2.794, 15.416], [5.885, 2.878, 23.836], [4.131, 5.277, 21.831], [11.041, 2.675, 19.618], [5.774, 0.895, 15.708], [7.633, 5.278, 21.828], [4.134, 2.555, 22.023], [5.883, 5.319, 23.786], [4.134, 4.026, 23.414], [9.387, 2.879, 23.84], [2.382, 1.444, 22.308], [0.787, 4.595, 19.112], [5.886, 8.129, 23.837], [7.635, 4.026, 23.412], [2.385, 5.321, 23.793], [1.328, 0.846, 15.882], [0.676, 7.904, 18.222], [2.74, 6.948, 20.197], [9.228, 4.426, 15.675], [8.556, 2.61, 14.678], [7.49, 1.71, 16.314], [5.967, 8.124, 16.496], [7.346, 2.146, 18.277], [1.522, 3.633, 13.676], [8.499, 7.422, 17.716], [7.468, 5.948, 14.736], [2.284, 7.108, 14.959], [4.691, 2.614, 15.343], [5.762, 5.59, 15.784], [2.296, 1.855, 20.224], [8.404, 4.47, 12.79], [9.52, 9.149, 17.361], [1.784, 4.196, 17.19]]}, "run_times": ["melt and quench of 2 cells with the learned potential PET-MAD, 64 runs (162 atoms): 2,800 to 8,957 s each on 4 vCPUs (AMD EPYC, Intel Xeon).", "r²SCAN relaxation, 122 runs (162 atoms): 133 to 1,452 s each on 16 vCPUs (AMD EPYC, Intel Xeon).", "HSE06 single point, 2 runs (162 atoms): 422 to 810 s each on 16 vCPUs (AMD EPYC, Intel Xeon)."]}